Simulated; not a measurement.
{"material": "amorphous Ti₈₅Sc₁₀Zr₅ oxide", "nominal_atomic_percent": {"O": 66.1, "Sc": 3.39, "Ti": 28.81, "Zr": 1.69}, "how_its_cells_were_made": "The learned potential PET-MAD-S 1.6 cooled 6 melts of about 100 atoms (starting temperature 2800 to 3300 K) at 62 to 73 K/ps, with its pressure corrected to DFT's, to 45% of their starting temperature, and then to 300 K in a few ps. VASP, in r²SCAN+rVV10 without spin, then relaxed each glass's atoms and volume at 0 K. Springs kept the hot anions from pairing. So fast a quench leaves more disorder than a real glass has, and the composition may really crystallise or unmix.", "cell": "Number 4 of 5. One cell's values scatter about the glass's.", "atoms_in_the_cell": {"O": 66, "Sc": 4, "Ti": 29, "Zr": 1}, "structure": {"method": "A learned potential's quench, last relaxed in r²SCAN+rVV10 by our DFT code.", "cubic_cell_side_angstrom": 10.448, "positions_angstrom": {"O": [[0.09, 1.73, 8.96], [10.25, 5.1, 7.69], [2.95, 1.75, 2.1], [5.14, 5.88, 8.42], [4.36, 7.36, 6.54], [5.86, 5.99, 2.66], [5.19, 9.41, 8.9], [5.52, 2.49, 8.17], [3.15, 9.43, 5.78], [7.08, 7.8, 5.42], [5.15, 7.76, 1.0], [2.01, 9.09, 7.92], [7.72, 5.44, 4.48], [7.03, 1.46, 6.66], [3.73, 5.53, 0.92], [1.59, 7.38, 5.71], [4.14, 3.94, 9.37], [6.75, 0.87, 9.79], [8.52, 0.73, 1.07], [6.88, 4.4, 7.34], [10.09, 5.77, 5.04], [0.52, 7.14, 10.12], [3.96, 0.65, 7.57], [4.58, 0.47, 4.21], [5.34, 4.71, 5.29], [2.72, 1.73, 9.86], [9.66, 4.71, 0.06], [7.18, 8.63, 2.97], [0.75, 0.57, 1.95], [2.17, 4.62, 5.68], [10.03, 8.35, 7.75], [9.46, 8.52, 5.39], [7.51, 8.48, 0.15], [7.76, 9.88, 8.14], [9.65, 8.89, 2.6], [9.4, 1.09, 3.78], [9.68, 2.92, 6.04], [10.04, 9.94, 9.96], [3.66, 7.68, 9.41], [1.99, 2.95, 7.58], [7.36, 7.24, 7.85], [2.68, 8.07, 1.92], [7.46, 10.41, 4.64], [9.65, 0.43, 6.54], [8.4, 6.35, 2.02], [0.93, 2.73, 0.96], [1.91, 4.65, 10.02], [6.78, 5.83, 10.37], [4.48, 10.26, 1.28], [1.38, 9.46, 4.05], [5.65, 9.69, 6.48], [7.42, 3.64, 2.12], [4.66, 8.24, 3.87], [7.37, 3.43, 10.05], [7.38, 3.03, 4.81], [3.39, 6.03, 3.9], [5.15, 2.45, 0.92], [2.26, 3.99, 2.81], [2.08, 6.12, 8.04], [4.84, 3.28, 3.33], [10.11, 3.55, 3.35], [4.23, 2.61, 5.95], [1.94, 9.71, 0.05], [6.62, 1.02, 2.49], [2.27, 2.17, 4.45], [1.57, 0.77, 6.38]], "Sc": [[5.95, 7.51, 9.39], [6.18, 6.22, 6.44], [3.07, 3.43, 0.86], [8.71, 7.25, 4.06]], "Ti": [[3.61, 8.94, 0.54], [0.73, 8.66, 9.25], [8.09, 4.86, 0.82], [3.32, 1.0, 5.51], [6.9, 2.04, 0.93], [0.42, 5.42, 9.37], [6.07, 3.09, 6.26], [3.85, 9.03, 7.59], [4.63, 1.25, 2.43], [6.05, 0.54, 8.03], [3.28, 3.91, 4.38], [8.31, 8.52, 6.96], [8.36, 10.42, 2.83], [3.48, 2.37, 8.36], [0.99, 9.27, 2.37], [6.06, 4.24, 9.04], [5.96, 9.32, 4.74], [1.1, 2.44, 2.82], [0.43, 2.0, 7.22], [6.33, 4.38, 3.56], [4.06, 6.63, 2.27], [9.19, 4.2, 4.72], [3.37, 7.6, 5.03], [1.01, 1.13, 0.04], [6.92, 7.42, 1.68], [1.02, 5.73, 6.42], [8.19, 10.06, 10.01], [3.33, 5.78, 9.29], [8.53, 1.33, 5.45]], "Zr": [[0.82, 9.31, 6.08]]}}, "density": {"method": "The volume that VASP's r²SCAN+rVV10 gave after the learned potential's quench.", "known_error": "It was 4% from the measured density (root mean square) in 45 oxide glasses and dense films.", "g_per_cm3": 3.95}, "thermal_conductivity": {"method": "Calculated by the harmonic theory of Allen and Feldman, in r²SCAN+rVV10 without spin, by our plane-wave PAW DFT code. That relaxed the cell's atoms again at its volume, to 0.003 eV/Å, and found its force constants by perturbation theory, at 500 eV and Γ. They were interpolated to 4×4×4 wavevectors, with the long-ranged forces of the Born charges. A mode's diffusivity sums its couplings to the others by the heat flux, and we gave that sum's delta function a Gaussian's standard deviation of 1.2 meV, which is four spacings of the lower half of the modes. The modes have Bose–Einstein statistics, and the structure is frozen at every temperature. Anharmonicity, the long free paths of sound waves, any electrons' heat and a film's interfaces are left out.", "known_error": "It usually reads low, and it failed its check on films. For about 55 bulk oxide glasses at room temperature, it gave a median 0.8 of the measured value, and 0.65 to 1.1 for eight in ten. About a quarter of those were measured as diffusivities, which we multiplied by our own heat capacities. For 19 oxide and nitride films the median was 0.8 too, but that range was 0.5 to 1.6, and it predicted the changes between one laboratory's films no better than assuming none. In–Zn and In–Ga–Zn oxides read 0.45 to 0.75, and no oxide of Hf or Zr could be checked. Other temperatures are nearly unchecked, and the cold values can be much lower still, as Si₃N₄'s was at 100 K.", "at_300_k_w_per_m_k": 1.2, "along_x_y_and_z_at_300_k_w_per_m_k": [1.13, 1.22, 1.26], "by_temperature_w_per_m_k": {"100 K": 0.52, "150 K": 0.781, "200 K": 0.97, "250 K": 1.11, "300 K": 1.2, "400 K": 1.32, "500 K": 1.39, "600 K": 1.43}}, "dielectric_response": {"method": "Perturbation theory in r²SCAN+rVV10 by our DFT code, on a shifted 2×2×2 mesh, with the ions' part from the harmonic modes at Γ. One soft mode can dominate that part in a cell.", "known_error": "These weren't themselves checked against measurements. In 356 oxide cells both constants were a median 2% above those of a method in VASP, whose static constant erred by about 25% against measured oxides. That one was 1.6 to 1.8 times too high for five of nine films with much La or Zr, and only 0.4 to 0.6 of the four highest measured constants, those of Nb₂O₅, SrTa₂O₆, LaLuO₃ and a bismuth borate.", "electronic_dielectric_constant": 5.43, "static_dielectric_constant": 27.8, "mean_born_charges_e": {"O": -2.61, "Sc": 4.14, "Ti": 5.19, "Zr": 5.46}}, "notes_on_the_results": {"remarks": ["One melt gave no relaxation. The relaxation stalled."]}, "run_times": ["r²SCAN+rVV10 relaxation, perturbation theory with a field and Allen–Feldman sums in our DFT code (100 atoms): 593 s on 16 vCPUs (AMD EPYC)."]}